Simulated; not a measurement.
{"formula": "PtGeSb", "space_group": "P2_1/c", "property": "electric field gradients and quadrupole couplings", "method": {"name": "r²SCAN", "program": "dft", "known_error": "These runs use's own PAW data, which differ from the ground state's."}, "notes": ["The gradients are for atoms at rest. Vzz is the tensor's principal value of largest size. A coupling is the size of eQVzz/h, for the isotope's tabulated quadrupole moment Q (Stone, IAEA, INDC(NDS)-0833, 2021).", "Spin–orbit coupling is left out, which can move the gradients at and beside Pt and Sb. In our tests it moved some heavy elements' by next to nothing, and Bi's in Bi₂Se₃ by over half."], "caution": "Some of these results are doubtful; see the notes after them.", "values": {"sites": {"Pt": {"Vzz_1e21_V_per_m2": null}, "Ge": {"Vzz_1e21_V_per_m2": -12.2, "asymmetry": 0.99, "isotope": "73Ge", "quadrupole_coupling_size_MHz": 57.6, "highest_NQR_line_MHz": 8.79}, "Sb": {"Vzz_1e21_V_per_m2": 8.84, "asymmetry": 0.76, "Vzz_axis": "at 87° to its shortest bond (to Ge)", "isotope": "121Sb", "quadrupole_coupling_size_MHz": 116, "highest_NQR_line_MHz": 32.0}}}, "structure": {"cell": {"a": 6.504, "b": 6.457, "c": 6.553, "beta": 116.19}, "sites": [["Pt", "4e", 0.2209, 0.0081, 0.2124], ["Ge", "4e", 0.1541, 0.1395, 0.828], ["Sb", "4e", 0.3387, 0.6245, 0.14]], "relaxed_in": "r²SCAN", "starting_structure": "a calculated one from the Alexandria database"}, "ground_state": {"method": "r²SCAN", "program": "dft", "energy_above_hull_meV_per_atom": 0, "magnetic_order": "none"}, "notes_on_the_results": {"notes": ["In 10²¹ V/m², Vzz comes out as +14.6 (asymmetry 0.24) at Pt. That isn't given as a value, since it's what is left of large parts that cancel, on which our codes have disagreed.", "By Löwdin's projections in the DFT code, Sb's p orbital along the axis of Vzz holds 1.06 electrons, and the two across it 1.09 each on average. These counts move charge from anions to cations, so they compare only between sites with like neighbours, and to about 0.03 electron. In our tests an imbalance of under 0.2 electron followed the gradient poorly.", "At Ge, a coarser mesh of k-points may change the gradient by up to a quarter, or by 0.04 × 10²¹ V/m² where it is small.", "Where the asymmetry is near 1, Vzz's sign and axis say little.", "The remaining notes are on the crystal's structure and ground state.", "The ground state's bands, in r²SCAN, touch or overlap only slightly, and that functional can close a real gap."]}, "run_times": {"this_property": ["r²SCAN single point with electric field gradients (12 atoms, 810 k-points): 21 s on 16 vCPUs (Intel Xeon).", "r²SCAN single point with electric field gradients on a coarser k-mesh as a check (12 atoms, 392 k-points): 2.1 min on 4 vCPUs (Intel Xeon).", "r²SCAN single point (12 atoms, 392 k-points): 23 s on 16 vCPUs (AMD EPYC).", "Together these used 20 vCPU-minutes."]}}